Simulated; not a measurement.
{"formula": "Tl3AsS4", "space_group": "Pnma", "property": "relaxed structure and ground state", "method": {"name": "LAK", "program": "VASP 6.6.1", "in_general": "The crystal is relaxed with density functional theory in VASP, a plane-wave PAW code, using LAK, a meta-GGA functional, with spin. DFT starts from a learned potential's guess (PET-MAD or PET-OMat) where that lies near the starting structure, and from the starting structure too where the guess goes far. A few collinear magnetic orders are tried wherever a moment survives, and the relaxation keeps the starting symmetry unless such an order lowers it. All this is at 0 K, for perfectly ordered crystals, without zero-point energy, spin–orbit coupling, a Hubbard U or long-range dispersion forces. VASP gives the energies, forces and stresses, and our own optimiser moves the atoms and the cell, with the stress corrected for the finite cutoff.", "caveats": ["Spin–orbit coupling, which is left out, may narrow this gap. In our tests on 202 insulators with thallium, pooled over methods from PBE and r²SCAN to hybrids and G₀W₀, it took 0.15 eV off the gap in the median, and up to 1.0."]}, "values": {"volume_Å3_per_atom": 30.71, "density_g_per_cm3": 5.52, "formation_energy_eV_per_atom": -0.484, "band_gap_eV": 2.37, "least_direct_gap_eV": 2.41, "magnetic_order": "none"}, "structure": {"cell": {"a": 9.216, "b": 11.307, "c": 9.43}, "sites": [["Tl", "4c", 0.1114, 0.25, 0.1057], ["Tl", "8d", 0.0674, 0.5523, 0.3036], ["As", "4c", 0.2219, 0.25, 0.5254], ["S", "4c", 0.1939, 0.25, 0.7568], ["S", "4c", 0.5068, 0.25, 0.069], ["S", "8d", 0.1563, 0.5924, 0.9666]], "relaxed_in": "LAK", "starting_structure": "a measured one from the Crystallography Open Database", "before_relaxation": {"space_group": "Pnma", "cell": {"a": 8.894, "b": 10.855, "c": 9.079}, "sites": [["Tl", "4c", 0.1163, 0.25, 0.1094], ["Tl", "8d", 0.0612, 0.5494, 0.3042], ["As", "4c", 0.2193, 0.25, 0.5256], ["S", "4c", 0.194, 0.25, 0.7662], ["S", "4c", 0.496, 0.25, 0.068], ["S", "8d", 0.1557, 0.5869, 0.9646]]}}, "measured": ["Measured at an unlisted temperature: a = 8.894 Å, b = 10.855 Å and c = 9.079 Å (Wilson et al., American Mineralogist 78, 1096, 1993; COD 9001566). The relaxed volume is 12.1% larger. In the measured cell, the relaxed fractional coordinates put every atom within 0.10 Å of its measured place."], "notes_on_the_results": {"notes": ["Relaxed Tl₃AsS₄: space group Pnma, 32 atoms in the primitive cell, 30.71 Å³ per atom, 5.52 g/cm³", "Neighbours: Tl1 has 5 S at 3.12 to 3.66 Å [2 more S at 4.11 Å]. Tl2 has 7 S at 3.17 to 3.67 Å [1 more S at 4.39 Å]. As has 4 S (1 at 2.17, 2 at 2.18 and 1 at 2.20 Å) [AsS₄ tetrahedron]. S1 has 1 As at 2.20 Å and 5 Tl (2 at 3.17, 2 at 3.34 and 1 at 3.38 Å). S2 has 1 As at 2.17 Å and 6 Tl at 3.21 to 3.67 Å. S3 has 1 As at 2.18 Å and 4 Tl at 3.12 to 3.66 Å. The shortest Tl–As distance is 3.80 Å and Tl–Tl 3.91 Å.", "Formation energy: −0.484 eV per atom, from hcp Tl (space group P6_3/mmc), grey As (space group R-3m) and orthorhombic S₈ (space group Fddd).", "Magnetism: no moments survive from a start with parallel spins.", "Band gap (LAK): 2.37 eV, indirect, from a point near k = (0, 0, 0.39) to a point near k = (0.17, 0, 0). At their nearest, the two edges' k-points lie 0.28 Å⁻¹ apart. The least direct gap is 2.41 eV, at a point near k = (0.08, 0, 0). Spin–orbit coupling, which is left out, may narrow this gap. In our tests on 202 insulators with thallium, pooled over methods from PBE and r²SCAN to hybrids and G₀W₀, it took 0.15 eV off the gap in the median, and up to 1.0. Here k is in the reciprocal axes of the conventional cell."]}, "run_times": {"this_calculation": ["The learned potential PET-MAD, first guess at the structure, which DFT may not use (32 atoms): 12 s on 4 vCPUs (Intel Xeon).", "VASP, LAK single point (32 atoms, 8 k-points, spin-polarised, light settings): 11 min on 16 vCPUs (AMD EPYC).", "The learned potential PET-OMat, finite-difference Hessian to precondition DFT's relaxation, 2 runs (32 atoms): 10 to 23 s each on 4 vCPUs (AMD EPYC).", "VASP, LAK relaxation, 2 runs (32 atoms): 23 min (24 k-points, 3 steps) and 36 min (8 k-points, 8 steps) on 16 vCPUs (Intel Xeon).", "VASP, LAK single point with band energies (32 atoms, 18 k-points, bands at 69 k-points): 54 min on 16 vCPUs (Intel Xeon).", "Together these used 33 vCPU-hours."]}}